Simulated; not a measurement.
{"material": "amorphous SiO₂/largely crystalline HfO₂ with an oxide layer of 75% La and 25% Zr", "family": "dipole layers between amorphous silica and largely crystalline hafnia", "design": {"dopant": "La", "codopant": "Zr", "share": 25}, "added_cations_1e14_per_cm2": {"La": 5.44, "Zr": 1.81}, "method": "Learned potentials made this structure. NEP89 quenched the two films, and PET-MAD relaxed them, and then, with every mass set to 25 u, melted the middle of the stack at 5000 K, held it at 3200 K for 4.5 ps, cooled it to 1400 K in 9 ps and then to 100 K, and relaxed it. r²SCAN at 500 eV (PAW, Γ point, dipole correction) then relaxed it for up to 12 steps, towards 0.12 eV/Å. Atoms tagged 0 stayed where the potentials put them, and those tagged 2 moved as one body. The undoped stacks' and crystalline oxides' values were calculated beforehand in the DFT code, with the same PAW files. A threshold shift is the vacuum step of a blank, which is the same stack with a layer of HfO₂, less this stack's.", "check_against_measurements": "This method missed its check: for six elements, differences between mean shifts were 0.32 V off, where 0.25 was allowed and predicting no change gives 0.44. That supports a large change's direction, and not its size. The other quantities are unchecked. No measured shift was compared for Zr.", "limits": "There is no silicon channel, gate metal or fixed charge, and the layer was put at the interface by hand. The potentials have no explicit long-range electrostatics. PET-MAD's energies favour large dipoles more than r²SCAN's do, so it probably exaggerates differences between layers. The slab's free faces can set its gap. The melt's height is fixed by an assumed volume for each oxide, which the added thickness mostly repeats.", "note": "This is one small glass. Its step scatters from glass to glass by 0.6 to 1.2 V, depending on the layer, so only the mean of many is a prediction. A state's shares are as the DFT code divides it among the atoms, and another division would give other shares.", "zero_of_the_shifts": "The blank only adds HfO₂ to HfO₂, which should shift nothing, yet its vacuum step lies 0.26 ± 0.05 V from that of the stack with no layer, for an unknown cause. So the zero of these shifts is unsure by about that much, and those from the blank were mostly more negative than the measured ones.", "threshold_shift_of_all_cells_V": {"mean": -0.582, "standard_error": 0.071, "cells": 128, "mean_from_the_stack_with_no_layer": -0.317}, "r2SCAN": {"vacuum_step_hafnia_less_silica_eV": -0.551, "slab_gap_eV": 4.296, "highest_filled_state_shares": {"O": 0.84, "Si": 0.02, "Hf": 0.0, "La": 0.13, "Zr": 0.0}, "lowest_empty_state_shares": {"O": 0.5, "Si": 0.04, "Hf": 0.34, "La": 0.09, "Zr": 0.04}, "threshold_shift_V": -0.425, "largest_force_left_eV_per_angstrom": 2.831, "dopants": {"La": {"effective_coordination_number": 5.81, "oxygen_bond_angstrom": 2.422, "share_of_its_oxygens_on_Si": 0.47, "share_of_its_oxygens_on_Hf": 0.62}, "Zr": {"effective_coordination_number": 5.19, "oxygen_bond_angstrom": 2.064, "share_of_its_oxygens_on_Si": 0.3, "share_of_its_oxygens_on_Hf": 0.6}}, "Si_O_Si_bridges": 38, "oxygens_on_one_Si": 20, "O_O_bonds": 0}, "structure_from_the_learned_potentials": {"cell_angstrom": [10.5, 10.5, 30.0], "elements": "O O O O O O Si O Si Si Si O O O O O Si Si Si O O O O O O Si Si Si O O O Si O O O O Si O O O O Si O O O O Si Si O O Si Si O O Si O O O O O Si Si Si Si O O O Si O O O Si O O Hf O O Hf O Hf O O O Hf O Hf O O O O Hf O Hf Hf Hf Hf O O O O O O Hf O O O Hf O Hf O O O O Hf O O Hf Hf O O O Hf O O Hf O Hf O O O Hf Hf O O O Hf Hf O O O O Hf O O O La La O O La O O O O La O La La O O O O O Zr Zr", "tags": "101110011011010001010010011000100001011110010000100011110011111001010101211122122221221112212111211211222111121122221212211221122111221221112221111111111111111111111", "positions_angstrom": [[8.137, 2.693, 10.066], [5.072, 6.774, 6.77], [7.659, 6.884, 10.871], [7.787, 4.531, 11.843], [2.815, 8.748, 11.128], [7.881, 7.636, 6.433], [1.552, 8.604, 6.776], [8.61, 9.314, 11.952], [4.741, 5.103, 9.765], [4.148, 9.952, 6.608], [7.263, 10.129, 11.679], [6.327, 6.414, 13.139], [2.979, 3.093, 6.677], [4.991, 2.127, 12.732], [3.766, 5.393, 8.5], [9.77, 1.144, 8.865], [4.413, 2.364, 6.909], [9.572, 3.676, 16.281], [8.202, 1.289, 9.269], [6.301, 5.161, 9.208], [1.189, 4.68, 8.259], [5.832, 3.13, 6.601], [4.327, 3.841, 10.685], [2.469, 7.542, 7.64], [9.342, 5.638, 5.712], [1.991, 8.494, 15.243], [3.902, 2.524, 11.591], [9.357, 4.074, 6.159], [6.7, 7.83, 8.625], [0.802, 9.751, 7.639], [4.979, 6.596, 10.502], [0.252, 5.694, 9.12], [4.373, 0.968, 6.061], [9.897, 6.681, 8.12], [2.63, 5.498, 6.177], [1.024, 6.822, 10.08], [3.447, 0.871, 9.062], [9.83, 3.009, 12.099], [0.679, 9.741, 10.167], [7.134, 2.774, 14.316], [6.212, 5.78, 17.389], [7.42, 2.819, 6.881], [1.883, 1.278, 8.879], [5.783, 0.625, 14.932], [0.444, 3.66, 6.071], [4.423, 2.023, 8.497], [1.805, 4.212, 6.802], [0.62, 0.262, 8.878], [5.888, 9.413, 11.98], [3.784, 10.035, 8.201], [9.432, 7.019, 6.58], [6.34, 7.835, 7.047], [2.458, 2.702, 12.287], [9.929, 4.779, 10.193], [6.51, 6.713, 9.789], [0.384, 8.391, 14.946], [8.34, 2.939, 5.473], [7.462, 1.465, 7.814], [2.76, 9.368, 14.082], [3.704, 1.105, 10.686], [6.207, 1.605, 13.696], [7.635, 6.082, 12.343], [7.769, 6.17, 17.202], [3.541, 6.37, 7.225], [8.438, 3.956, 7.557], [7.449, 0.173, 10.12], [2.795, 9.296, 5.903], [8.902, 3.754, 10.98], [5.598, 9.187, 6.483], [0.596, 8.338, 12.259], [0.24, 7.899, 6.036], [1.324, 8.28, 10.808], [7.861, 3.16, 22.509], [3.447, 4.755, 16.667], [2.926, 6.801, 20.231], [1.908, 3.37, 19.319], [7.861, 10.161, 22.51], [4.022, 1.406, 23.006], [3.827, 2.22, 17.982], [1.357, 6.655, 24.102], [7.905, 1.408, 24.466], [10.389, 6.657, 22.708], [10.388, 3.157, 22.71], [7.458, 3.316, 20.493], [2.652, 4.906, 24.478], [1.358, 3.155, 24.102], [9.171, 8.06, 20.794], [1.943, 9.488, 16.554], [6.216, 0.35, 19.559], [7.904, 4.907, 24.465], [6.612, 3.154, 24.096], [1.391, 8.415, 20.435], [9.275, 4.906, 22.994], [10.31, 2.936, 19.665], [3.827, 3.058, 20.033], [5.02, 9.323, 19.283], [0.211, 1.406, 24.522], [3.757, 4.992, 20.78], [6.602, 8.192, 19.751], [5.465, 1.405, 24.527], [3.102, 10.193, 18.859], [3.945, 8.547, 20.885], [1.358, 10.154, 24.102], [0.21, 4.907, 24.524], [2.611, 6.659, 22.52], [6.595, 5.066, 20.723], [10.452, 7.52, 19.281], [3.595, 1.313, 20.912], [2.035, 10.345, 20.516], [10.387, 10.155, 22.711], [7.788, 10.436, 17.29], [0.147, 3.625, 17.524], [5.136, 10.155, 22.714], [6.611, 6.654, 24.095], [2.652, 1.409, 24.479], [5.464, 8.404, 24.527], [4.37, 6.542, 16.751], [9.275, 1.406, 22.994], [8.977, 1.726, 20.91], [2.61, 3.16, 22.519], [7.862, 6.659, 22.509], [7.582, 6.667, 20.416], [10.356, 0.732, 13.87], [2.652, 8.408, 24.476], [4.024, 8.405, 23.005], [2.719, 7.126, 15.6], [9.46, 8.388, 13.445], [5.464, 4.905, 24.527], [7.904, 8.407, 24.464], [9.315, 4.498, 20.705], [2.239, 3.382, 17.29], [9.088, 2.251, 13.848], [0.21, 8.404, 24.524], [5.136, 3.155, 22.714], [8.628, 6.391, 18.661], [6.612, 10.154, 24.096], [9.275, 8.405, 22.994], [10.079, 9.11, 18.291], [0.643, 1.049, 19.835], [5.3, 7.838, 15.498], [5.136, 6.654, 22.713], [4.022, 4.905, 23.006], [2.61, 10.162, 22.52], [4.034, 7.383, 18.547], [10.24, 3.813, 14.771], [4.413, 7.715, 12.83], [1.766, 0.229, 12.525], [8.526, 4.882, 16.516], [7.405, 0.99, 12.685], [8.358, 10.196, 19.796], [8.33, 9.516, 14.721], [5.759, 2.938, 19.506], [9.027, 6.478, 13.111], [2.823, 5.99, 12.716], [1.205, 4.831, 12.855], [8.953, 2.166, 16.068], [6.574, 1.902, 17.421], [10.026, 10.356, 16.3], [1.973, 1.735, 16.21], [8.436, 2.761, 18.752], [5.12, 9.973, 17.247], [1.434, 6.212, 19.084], [7.905, 7.593, 16.483], [6.731, 9.203, 15.896], [3.298, 0.382, 16.995]]}, "structure_after_r2SCAN": {"cell_angstrom": [10.5, 10.5, 30.0], "elements": "O O O O O O Si O Si Si Si O O O O O Si Si Si O O O O O O Si Si Si O O O Si O O O O Si O O O O Si O O O O Si Si O O Si Si O O Si O O O O O Si Si Si Si O O O Si O O O Si O O Hf O O Hf O Hf O O O Hf O Hf O O O O Hf O Hf Hf Hf Hf O O O O O O Hf O O O Hf O Hf O O O O Hf O O Hf Hf O O O Hf O O Hf O Hf O O O Hf Hf O O O Hf Hf O O O O Hf O O O La La O O La O O O O La O La La O O O O O Zr Zr", "tags": "101110011011010001010010011000100001011110010000100011110011111001010101211122122221221112212111211211222111121122221212211221122111221221112221111111111111111111111", "positions_angstrom": [[8.056, 2.728, 10.001], [5.072, 6.774, 6.77], [7.765, 6.794, 10.839], [7.996, 4.482, 11.945], [2.851, 8.754, 10.967], [7.881, 7.636, 6.433], [1.552, 8.604, 6.776], [8.644, 9.258, 12.058], [4.802, 5.135, 9.71], [4.148, 9.952, 6.608], [7.302, 10.06, 11.69], [6.427, 6.3, 13.113], [2.979, 3.093, 6.677], [5.118, 2.356, 12.619], [3.766, 5.393, 8.5], [9.77, 1.144, 8.865], [4.413, 2.364, 6.909], [10.08, 3.656, 15.948], [8.202, 1.289, 9.269], [6.351, 5.177, 9.138], [1.189, 4.68, 8.259], [5.832, 3.13, 6.601], [4.382, 3.858, 10.572], [2.469, 7.542, 7.64], [9.342, 5.638, 5.712], [2.417, 8.547, 15.04], [3.97, 2.594, 11.509], [9.357, 4.074, 6.159], [6.7, 7.83, 8.625], [0.802, 9.751, 7.639], [5.058, 6.598, 10.47], [0.252, 5.694, 9.12], [4.373, 0.968, 6.061], [9.897, 6.681, 8.12], [2.63, 5.498, 6.177], [1.022, 6.797, 10.076], [3.447, 0.871, 9.062], [9.855, 2.72, 11.902], [0.656, 9.728, 10.151], [7.278, 2.619, 14.449], [6.791, 5.998, 17.069], [7.42, 2.819, 6.881], [1.883, 1.278, 8.879], [5.325, 0.945, 14.896], [0.444, 3.66, 6.071], [4.423, 2.023, 8.497], [1.805, 4.212, 6.802], [0.62, 0.262, 8.878], [5.928, 9.296, 11.837], [3.784, 10.035, 8.201], [9.432, 7.019, 6.58], [6.34, 7.835, 7.047], [2.515, 2.732, 12.164], [9.977, 4.722, 10.185], [6.589, 6.7, 9.78], [0.778, 8.505, 14.894], [8.34, 2.939, 5.473], [7.462, 1.465, 7.814], [3.053, 9.413, 13.792], [3.787, 1.123, 10.664], [6.16, 1.71, 13.691], [7.772, 6.058, 12.35], [8.378, 6.17, 16.883], [3.541, 6.37, 7.225], [8.438, 3.956, 7.557], [7.555, 0.143, 10.152], [2.795, 9.296, 5.903], [8.945, 3.663, 10.947], [5.598, 9.187, 6.483], [0.668, 8.305, 12.234], [0.24, 7.899, 6.036], [1.351, 8.274, 10.771], [8.456, 3.284, 22.133], [3.992, 4.84, 16.386], [3.535, 6.922, 19.866], [2.528, 3.411, 18.926], [8.456, 10.285, 22.133], [4.617, 1.53, 22.63], [4.481, 2.256, 17.505], [1.952, 6.779, 23.725], [8.5, 1.532, 24.09], [10.984, 6.781, 22.331], [10.983, 3.281, 22.333], [8.056, 3.452, 20.117], [3.247, 5.03, 24.101], [1.952, 3.279, 23.726], [9.74, 8.153, 20.449], [2.644, 9.54, 16.313], [6.967, 0.726, 19.533], [8.499, 5.032, 24.088], [7.207, 3.279, 23.72], [1.996, 8.51, 20.054], [9.87, 5.03, 22.618], [10.916, 3.052, 19.301], [4.426, 3.191, 19.665], [5.689, 9.811, 19.177], [0.806, 1.53, 24.146], [4.362, 5.093, 20.414], [7.176, 8.434, 19.282], [6.06, 1.529, 24.151], [3.769, 10.344, 18.45], [4.54, 8.698, 20.537], [1.953, 10.279, 23.726], [0.805, 5.031, 24.147], [3.206, 6.783, 22.144], [7.225, 5.214, 20.36], [11.05, 7.519, 18.997], [4.238, 1.411, 20.514], [2.66, 10.428, 20.041], [10.982, 10.279, 22.334], [8.562, 10.504, 17.254], [0.76, 3.63, 17.077], [5.73, 10.28, 22.338], [7.206, 6.778, 23.719], [3.247, 1.533, 24.102], [6.059, 8.528, 24.151], [4.891, 6.65, 16.472], [9.87, 1.53, 22.618], [9.666, 1.898, 20.559], [3.205, 3.284, 22.142], [8.457, 6.783, 22.133], [8.077, 6.882, 20.045], [10.615, 0.661, 13.74], [3.247, 8.532, 24.1], [4.619, 8.529, 22.628], [3.242, 7.188, 15.21], [9.644, 8.417, 13.542], [6.059, 5.029, 24.151], [8.499, 8.531, 24.087], [9.935, 4.604, 20.344], [2.873, 3.364, 16.902], [9.21, 2.025, 13.716], [0.805, 8.528, 24.148], [5.73, 3.279, 22.338], [9.169, 6.476, 18.329], [7.207, 10.278, 23.72], [9.87, 8.529, 22.617], [10.744, 9.047, 17.927], [1.183, 1.061, 19.28], [5.801, 8.117, 15.396], [5.731, 6.779, 22.336], [4.617, 5.029, 22.629], [3.205, 10.286, 22.144], [4.554, 7.434, 18.213], [10.507, 3.731, 14.37], [4.518, 7.632, 12.767], [1.945, 0.253, 12.357], [9.027, 4.833, 16.244], [7.316, 0.915, 12.724], [9.114, 10.347, 19.522], [8.572, 9.816, 14.65], [6.331, 3.207, 19.067], [9.141, 6.541, 13.096], [2.9, 5.936, 12.46], [1.221, 4.867, 12.49], [9.407, 2.165, 15.838], [7.137, 1.999, 17.135], [10.821, 10.594, 16.235], [2.527, 1.706, 15.825], [9.058, 2.914, 18.408], [5.976, 10.252, 17.19], [2.01, 6.21, 18.832], [8.686, 7.489, 15.977], [7.44, 9.09, 16.071], [4.095, 0.468, 16.355]]}, "run_times": ["melt and quench of 2 cells with the learned potential PET-MAD, 64 runs (165 atoms): 2,070 to 5,464 s each on 4 vCPUs (AMD EPYC, Intel Xeon).", "r²SCAN relaxation, 128 runs (165 atoms): 116 to 907 s each on 16 vCPUs (AMD EPYC, Intel Xeon).", "HSE06 single point, 4 runs (165 atoms): 551 to 879 s each on 16 vCPUs (AMD EPYC, Intel Xeon)."]}